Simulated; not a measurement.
{"formula": "Hf3Zr3CrBi2", "space_group": "P-62m", "property": "magnetocrystalline anisotropy and orbital moments", "method": {"name": "r²SCAN with spin–orbit coupling, in the projected form, by second variation, summed by tetrahedra", "program": "dft", "known_error": "On 20 ferromagnetic metals in our tests, given their measured structures and orders, it had the measured easy direction for 16 and the anisotropy constant within a factor of two for 10, but another order can reverse its sign. r²SCAN has no unique form for spins that can tilt. On 60 random magnets with small cells, in the DFT code but with smearing, older PAW data and coarser k-meshes, the spin–orbit part in its multicollinear form, which we trust less, differed from the projected form's by a median of 21%, and had the other sign for 6. In the projected form, second variation came within 10% of self-consistent runs for 56 of the 58 of those that had both."}, "notes": ["With so heavy an element, second variation can be a third off a self-consistent result.", "The anisotropy is for 0 K, and includes the dipolar energy. We haven't tested the orbital moments against measurements.", "The remaining notes are on the crystal's structure and ground state.", "r²SCAN puts the magnetic metals Cr, Fe and Co too low in energy beside many of their compounds, so one that has been made can seem unstable, most of all where that element is among its competing phases.", "r²SCAN can give a metal moments that are too large, or that the real one lacks, and can choose the wrong order."], "caution": "The crystal's structure or ground state is in some doubt; see the notes after the results.", "values": {"anisotropy_constant_MJ_per_m3": 0.21, "anisotropy_energy_meV_per_magnetic_atom": 0.27, "easy_axis": "c", "direction_is_clear_of_the_k_point_error": true, "spin_magnetisation_T": 0.15, "orbital_moments_μB": {"spins along c": {"Hf": -0.005, "Zr": -0.004, "Cr": -0.036}, "spins along a": {"Hf": -0.003, "Zr": -0.006, "Cr": -0.043}}}, "structure": {"cell": {"a": 7.856, "c": 3.764}, "sites": [["Hf", "3f", 0.387, 0, 0], ["Zr", "3g", 0.7585, 0, 0.5], ["Cr", "1a", 0, 0, 0], ["Bi", "2d", "1/3", "2/3", 0.5]], "relaxed_in": "r²SCAN", "starting_structure": "a calculated one from the Open Quantum Materials Database"}, "ground_state": {"method": "r²SCAN", "program": "dft", "energy_above_hull_meV_per_atom": 83, "magnetic_order": "ferromagnetic", "kind_of_order_is_decided_in_this_method": false}, "notes_on_the_results": {"notes": ["Spin–orbit coupling is added to the collinear state by second variation. In r²SCAN the spin moments within atomic spheres are Cr 2.55 μB.", "The easy axis is c. Spins at right angles to it, along a, cost 0.267 meV per magnetic atom more, so K = 0.213 MJ/m³, to within about 0.028 from the k-points and how they are summed.", "In meV per magnetic atom, the energy along a less that along c is made of +0.185 from spin–orbit coupling in second variation with smearing, +0.064 from removing the smearing and +0.018 from the dipolar fields between the atoms (without a sample's shape). Half the change in each element's spin–orbit energy is Hf +0.174, Zr −0.052, Cr +0.094, Bi −0.162. That splits what two elements cause together equally between them, and would add up to the first part if second order were exact. Here the shares add up to +0.053, which is far from it, so they are at best a rough guide to which element causes the anisotropy.", "Orbital moments are means over a site's atoms, projected on orthogonalised (Löwdin) atomic orbitals, in second variation, and positive where parallel to the atom's spin.", "The anisotropy field 2|K|/M would be 3.65 T and the hardness 3.53, but no field, magnetic hardness or energy product is given as a value where μ₀M is under 0.2 T.", "The dipolar part is summed over the spin density of the run without spin–orbit coupling. It leaves out each atom's field on itself, taking an atom to be all the points that lie nearest to it. With touching spheres as the atoms, it would be +0.014 meV per magnetic atom, in place of +0.018.", "In its projected form, r²SCAN sees the spin density only along the direction that is being tested, so a tilt of the spins away from that direction has no exchange field.", "By the DFT code's own check, second variation's spin–orbit part may be off even in sign, through terms of higher order in the coupling or too coarse a k-mesh.", "The finest k-mesh has 6,750 points. The directions' energies are summed on it by tetrahedra, which have no smearing but converge more slowly with the k-mesh. The density, the spin and orbital moments and the elements' shares have a Gaussian smearing of 0.1 eV. The PAW data and the cutoff, of 528 eV, are the defaults of the DFT code.", "The remaining notes are on the crystal's structure and ground state.", "The magnetic order is undecided, since the lowest states are too close to rank with confidence."]}, "run_times": {"this_property": ["r²SCAN single point (9 atoms, 250 k-points, spin-polarised): 42 s on 4 vCPUs (Intel Xeon).", "NumPy and SciPy, dipolar sum over the spin density: 6 s on 4 vCPUs (Intel Xeon).", "r²SCAN single point with force-theorem magnetic anisotropy, continued from the converged state, 2 runs (9 atoms, 250 k-points, spin-polarised): 5.3 min (2,000-point k-mesh for the non-self-consistent bands) and 11 min (6,750-point k-mesh for the non-self-consistent bands) on 4 vCPUs (Intel Xeon).", "Together these used 69 vCPU-minutes."]}}